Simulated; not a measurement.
{"formula": "Mg(NO3)2·2H2O", "space_group": "P2_1/c", "property": "Seebeck coefficient against doping and temperature", "of": {"carriers": "holes"}, "method": {"name": "Boltzmann equation at a constant relaxation time, on HSE06's bands with spin–orbit coupling, as our own script fitted them to its levels and r²SCAN's", "program": "The DFT code and BoltzTraP2 26.3.1", "known_error": "In our only tests with gaps over 1 eV in r²SCAN, on three oxides and TiCoSb, whose gaps reach 2.2 eV, it fell short of all 14 measured coefficients, typically by a third. Our checks add no k-points between the lines that a note describes, so a value can occasionally be off by several times what they show, above all where many bands cross near an edge, as in a supercell."}, "notes": ["Each mass is that of one parabolic band with as many holes and the same conductivity or Seebeck coefficient.", "While one sign of carrier conducts, the coefficient depends on how the relaxation time changes with energy, and not on its length. The second set of values has scattering in proportion to the density of states, which in doped crystals missed measurements by more, nearly always falling short, and sometimes had the wrong sign.", "Doping only moves the Fermi level in the static crystal's bands, which is crude at 10²¹ per cm³. Phonon drag and polarons are left out, and whether the crystal can be so doped or so heated isn't calculated.", "The remaining notes are on the crystal's structure and ground state.", "The gap in r²SCAN+rVV10 is typically 20 to 30% too narrow, by our tests."], "caution": "Some of these results are doubtful; see the notes after them.", "structure": {"cell": {"a": 5.682, "b": 5.862, "c": 8.504, "beta": 91.21}, "sites": [["Mg", "2a", 0, 0, 0], ["N", "4e", 0.2508, 0.1543, 0.3025], ["H", "4e", 0.3261, 0.7003, 0.0971], ["H", "4e", 0.3963, 0.7009, 0.4384], ["O", "4e", 0.0605, 0.1144, 0.2311], ["O", "4e", 0.2592, 0.7409, 0.4988], ["O", "4e", 0.2481, 0.2314, 0.9275], ["O", "4e", 0.4413, 0.0825, 0.2537]], "relaxed_in": "r²SCAN+rVV10", "starting_structure": "a calculated one from the Materials Project"}, "values": {"net_doping_per_cm3": [1e+18, 1e+19, 1e+20, 1e+21], "seebeck_coefficient_microvolt_per_K": {"300 K": [797, 599, 402, 212], "600 K": [854, 656, 457, 259], "900 K": [874, 675, 476, 277]}, "seebeck_coefficient_with_scattering_by_density_of_states_microvolt_per_K": {"300 K": [724, 526, 330, 152], "600 K": [829, 631, 433, 240], "900 K": [868, 670, 472, 275]}, "seebeck_coefficient_by_axis_microvolt_per_K": {"best conducting": {"300 K": [816, 618, 420, 228], "600 K": [860, 662, 463, 264], "900 K": [874, 676, 477, 277]}, "second": {"300 K": [762, 564, 366, 175], "600 K": [835, 637, 438, 242], "900 K": [869, 670, 472, 274]}, "third": {"300 K": [736, 538, 340, 151], "600 K": [836, 637, 439, 246], "900 K": [884, 685, 487, 291]}}, "conductivity_over_relaxation_time_1e18_per_ohm_m_s": {"300 K": [0.003, 0.029, 0.29, 2.7], "600 K": [0.002, 0.02, 0.2, 2.0], "900 K": [0.0016, 0.016, 0.16, 1.5]}, "conductivity_over_relaxation_time_by_axis_1e18_per_ohm_m_s": {"best conducting": {"300 K": [0.0061, 0.061, 0.6, 5.9], "600 K": [0.0046, 0.046, 0.46, 4.5], "900 K": [0.0036, 0.036, 0.36, 3.5]}, "second": {"300 K": [0.0023, 0.023, 0.22, 1.9], "600 K": [0.0013, 0.012, 0.12, 1.2], "900 K": [0.00092, 0.0092, 0.091, 0.87]}, "third": {"300 K": [0.00051, 0.0051, 0.049, 0.39], "600 K": [0.00025, 0.0025, 0.025, 0.22], "900 K": [0.00019, 0.0019, 0.019, 0.18]}}, "fermi_level_below_the_valence_band_top_eV": {"300 K": [-0.17, -0.12, -0.05, 0.01], "600 K": [-0.41, -0.29, -0.17, -0.05], "900 K": [-0.66, -0.48, -0.3, -0.12]}, "conductivity_mass_in_electron_masses": {"300 K": [9.5, 9.6, 9.6, 10], "600 K": [14, 14, 14, 14], "900 K": [18, 18, 18, 18]}, "seebeck_mass_in_electron_masses": {"300 K": [11, 11, 11, 11], "600 K": [8.2, 8.2, 8.1, 7.9], "900 K": [6.3, 6.3, 6.3, 6.1]}, "highest_power_factor_over_relaxation_time_1e10_W_per_m_K2_s": {"300 K": 12, "600 K": 13, "900 K": 12}, "doping_at_that_power_factor_per_cm3": {"300 K": 1e+21, "600 K": 1e+21, "900 K": 1e+21}, "seebeck_coefficient_at_that_power_factor_microvolt_per_K": {"300 K": 212, "600 K": 259, "900 K": 277}, "gap_of_these_bands_eV": 5.55}, "ground_state": {"method": "r²SCAN+rVV10", "program": "dft", "energy_above_hull_meV_per_atom": 0, "magnetic_order": "none"}, "notes_on_the_results": {"notes": ["The holes are so heavy that they may hop rather than move in bands, which the calculation assumes.", "The bands are r²SCAN's, corrected by a fit to HSE06's own levels at 38 k-points. Near the edges the fit misses a point that is left out of it by about 3 meV, on average.", "The bands have a gap of 5.55 eV, against a gap of 4.04 eV in r²SCAN with spin–orbit coupling.", "Within 0.3 eV of their top, the valence bands have maxima at Γ (one valley), at Γ (one valley, 0.04 eV lower) and at the zone-boundary point k = (0, 0, 0.5) (one valley, 0.12 eV lower). Here k is in the reciprocal axes of the conventional cell. Valleys with a barrier of under 15 meV between them count as one. Where two bands cross, the interpolation can make the crossing look like a valley.", "The sums count the calculated bands' states within 1.2 eV of the band edges, with BoltzTraP2's limit on the Fermi function's argument (fd._FD_XMAX) set to 60. For the second set, our script finds the mean squared velocity at each energy in bins of 0.005 meV, on up to eight randomly shifted k-meshes.", "BoltzTraP2 interpolated the bands from 351 k-points that symmetry leaves distinct, and misses further points near the edges by about 1 meV. The crystal's lattice planes lie up to 8.5 Å apart, so each k-point near a band edge was put on a line of 12 across the zone, at right angles to those planes. As a check, the sums were repeated with lines of half as many, and with a Fourier series that is smoother from one line to the next, each time with other random shifts. That changes the given tables of Seebeck coefficients and conductivities by 4% or less, with a coefficient's size taken as at least 86 μV/K and at most 500.", "The values without an axis are for grains of all orientations side by side. In so low a symmetry the axes are the conductivity's principal ones, which are found anew at each doping and temperature. It can conduct under 5% as well along the third as it does at best, so the coefficient there is of little use.", "The highest power factor is sought among the dopings of 10¹⁷ to 10²¹ per cm³ that give the coefficient the carriers' own sign, and leave the Fermi level within 0.5 eV of the gap. At 300, 600 and 900 K it is still rising at one of those limits."]}, "run_times": {"this_property": ["r²SCAN single point (30 atoms, 36 k-points): 12 s on 4 vCPUs (AMD EPYC).", "r²SCAN single point (30 atoms, 150 k-points): 9 s on 16 vCPUs (AMD EPYC).", "r²SCAN single point with band energies (30 atoms, 36 k-points, bands at 96 k-points): 10 s on 16 vCPUs (AMD EPYC).", "r²SCAN single point with band energies (30 atoms, 36 k-points, bands at 5 k-points): 12 s on 4 vCPUs (AMD EPYC).", "r²SCAN+SOC single point with band energies, 4 runs (30 atoms, 36 k-points): from 15 s (bands at 15 k-points) to 31 s (bands at 66 k-points) on 16 vCPUs (AMD EPYC), summing to 86 s.", "Gaussian-process model of a hybrid's correction to the bands, 3 runs: 1 to 2 s each on 4 vCPUs, summing to 4 s.", "HSE06+SOC single point with band energies, 3 runs (30 atoms, 18 k-points, light settings): from 1.8 min to 1.8 min (both of those: bands at 9 k-points) on 16 vCPUs (AMD EPYC), summing to 5.4 min.", "r²SCAN+SOC single point with band energies, 3 runs (30 atoms, 36 k-points): from 59 s (bands at 86 k-points) to 89 s (bands at 85 k-points) on 16 vCPUs (Intel Xeon), summing to 3.8 min.", "BoltzTraP2, band interpolation and Boltzmann transport, 3 runs (30 atoms, 16 bands): from 37 s (180 irreducible k-points) to 43 s (351 irreducible k-points) on 4 vCPUs (AMD EPYC), summing to 2.0 min.", "BoltzTraP2, band interpolation and search for valleys (30 atoms, 16 bands, 101 irreducible k-points): 5 s on 4 vCPUs (AMD EPYC).", "Together these used 3.1 vCPU-hours."]}}